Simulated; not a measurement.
{"film": "amorphous In–Ga–Zn oxide (In:Ga:Zn = 1:4:1)", "defect": "one added H", "method": "Plane-wave PAW DFT in VASP 6.6.1, with the potentials In_d, Ga_d_GW, Zn, O and H, at 450 eV, in a periodic amorphous cell of about 72 metal atoms, made self-consistent at the one k-point (¼, ¼, ¼). Each run begins with a rough one in PBEsol, which in a charged cell gives a BRMIX warning, as it starts from neutral atoms. Every run is a single point at a structure that r²SCAN relaxed in our DFT code, in a cell that a learned potential had quenched. A defect's structure is a minimum from a search about one site. It needn't be the lowest there, nor its charge the stable one. The cell has one defect for about 100 O, and a uniform background cancels any charge. Its O are matched to the perfect film's by the least movement, which also names any vacant site, and a distance from the defect is from the nearest of that site and its H. r²SCAN and LAK are meta-GGAs, and HSE06 is a screened hybrid. A shift is a core electron's binding energy, as XPS sees it, less its element's mean in the perfect cell. An initial-state shift has no hole, and is that of the depth of r²SCAN's 1s level, for the metals too. A shift with the hole comes from the cost in total energy of taking an electron from one atom's O 1s, In 3d, Ga 2p or Zn 2p shell and out of the cell, while the valence electrons relax, without spin, and the atoms and the other core electrons are held. That cost less the 1s level's depth is set against its mean over eight O, or two atoms of that metal, drawn at random from the perfect cell, and the difference is added to the initial-state shift. A defect's cell is aligned with the perfect one on the levels of the half of the atoms that lie furthest from the defect. The atoms described are any hydroxyl's O, the nearest metal to any H on metal and, where electrons are trapped, the nearby metal or pair of metals whose spheres gain most s electrons in r²SCAN. Beside an H, those must also match the metals that hold the electrons in our DFT code. If that leaves no O or no metal, the most changed one is added, which is that within 4 Å whose 1s level the defect moves most, up or down. In, Ga and Zn count as bonded to O within 2.65, 2.35 and 2.5 Å, and to H within 2.45, 2.2 and 2.25, and H to O within 1.3.", "film's_making": "The film is modelled by 8 cubic, periodic and stoichiometric cells of 174 atoms, with no surface and no hydrogen of their own. A learned potential cooled each from a melt, at 10 K/ps from 1,900 to 700 K, at no pressure. r²SCAN relaxed the cells to zero pressure, though a cube keeps a shear stress of about 1 GPa, and aged them: it put a vacancy (neutral, and +2) or a proton at each O, or a hydride beside each metal atom, relaxed, undid that and relaxed again, and kept any form that was over 0.04 eV lower with no O–O or metal–metal bond. A wider search can still find lower ones. A sputtered or ALD film isn't made so, and its structure may differ.", "known_errors": "An initial-state shift can have the wrong sign beside a defect: in our first 450 or so defects, r²SCAN's hole added 0.4 to 1.0 eV at a hydroxyl, and took 0.3 to 1.0 eV from a metal with trapped electrons, 0.2 ± 0.1 from a hydride's metal and 0.1 ± 0.2 from an O beside a vacancy. Beside a charged defect that was alone, with no free carriers, the shifts would be roughly 0.2 eV higher for each positive charge and lower for each negative one, which can be 100% of them, and that isn't added. The few drawn atoms leave the zero of the shifts with a hole unsure by about 0.04 eV, or 8% of a shift of 0.5 eV. In five defects' cells, a cutoff of 600 eV or four k-points moved r²SCAN's shifts by at most 0.01 eV, or 2% of their mean size. Between gases, such shifts were within about 5% of those of PySCF with all electrons, though each metal had only two or three gases. No larger cell was tried, and no second code has repeated a film.", "lab_check": "Against hydroxyls' measured O 1s shifts in eight crystalline hydroxides and oxyhydroxides, r²SCAN's were 14% (0.16 eV) off on average, mostly too small, which passes our bar of 25%. LAK's and HSE06's were 12% off. In amorphous InGaZnO₄, ZnGa₂O₄ and ZnAl₂O₄, seven separations of O 1s from a metal's line, less the same in that metal's own oxide, were 92% (0.23 eV) off in r²SCAN, which misses that bar, though the sources themselves scatter by 0.1 to 0.3 eV. The shifts of metal–metal bonds in GaSe and InSe had the right sign and were 33% too small, but are too few for a test. No shift at a vacancy or a hydride was checked.", "series": "XPS shifts: added H atoms in amorphous In–Ga–Zn oxide (In:Ga:Zn = 1:4:1)", "cell": {"name": "cell 6, site 145, from a search of the whole cell", "atoms_with_no_defect": "In12 Ga48 Zn12 O102", "side_Å": 13.08, "film's_density_g/cm³": 5.53}, "charge": "−1", "hydrogen_is": "a hydroxyl", "atoms_within_4_Å_of_the_defect_or_described_below,_by_their_numbers_in_this_cell,_xyz_in_Å": "H 174: 0.00 0.00 0.00; O 85: 0.29 0.19 0.91; O 173: 1.11 -2.09 -0.16; Ga 57: 1.70 1.41 1.04; O 117: -2.53 -0.01 -0.54; In 8: 0.33 -2.01 1.80; O 145: -0.59 0.28 -2.66; Ga 32: -2.46 1.76 0.31; O 151: -1.76 -2.27 1.49; Ga 54: -2.73 -1.85 -0.12; O 86: 1.87 2.73 -0.18; O 169: -1.40 -2.68 -1.49; Ga 42: -0.94 -1.49 -2.88; In 2: 3.00 -1.57 0.42; O 112: 3.25 0.39 1.04; Zn 71: -0.31 1.04 3.30; O 137: -2.11 2.34 -1.47; O 115: 2.58 0.61 -2.32; O 136: 1.21 2.01 2.70; O 74: -2.11 0.48 2.87; Ga 21: -2.61 0.80 -2.46; O 89: 0.38 -0.89 3.70; Ga 23: 2.40 2.39 -1.96; Ga 35: 0.61 1.09 -3.75; In 9: 0.74 -3.58 -1.54; In 10: -1.28 4.20 1.44", "about_this_form": ["Unlike most, this form came from a search of the whole cell, and its H lies within 3.5 Å of the site.", "Its H is bonded as at charge +1, and metals nearby trap the two further electrons. Except in Ga-rich films with no In, such forms nearly always lie over their site's form at +1 in HSE06, even with the Fermi level at the conduction edge.", "The film doesn't go back once this defect is undone, so its changes include a lasting rearrangement."], "atoms": [{"line": "O 1s of atom 85", "is": "a hydroxyl's O", "neighbours_(and_how_many_O_each_metal_has)": "Ga at 1.87 Å (4 O), In at 2.37 Å (6 O); H at 0.970 Å", "from_the_defect_Å": 0.97, "in_the_perfect_film": "Ga at 1.82 Å (4 O), Zn at 2.00 Å (4 O), In at 2.12 Å (6 O)", "moved_from_there_Å": 0.28, "initial-state_shift_in_r²SCAN_eV": 0.73, "of_which_the_change_from_the_perfect_film_eV": 1.83, "shift_with_the_hole_eV": {"r²SCAN": 1.28, "LAK": 1.39, "HSE06": 1.3}}, {"line": "In 3d of atom 10", "is": "a metal with a share of the trapped electrons", "neighbours": "O at 2.25, 2.26, 2.28 and 2.28 Å; nearest metal Ga at 2.93 Å", "from_the_defect_Å": 4.62, "in_the_perfect_film": "O at 2.07, 2.13, 2.14, 2.15 and 2.20 Å; nearest metal Ga at 3.05 Å", "moved_from_there_Å": 0.38, "s_electrons_gained_in_r²SCAN": 0.15, "initial-state_shift_in_r²SCAN_eV": 0.41, "of_which_the_change_from_the_perfect_film_eV": 0.23, "shift_with_the_hole_eV": {"r²SCAN": -0.21, "LAK": -0.15, "HSE06": -0.26}}, {"line": "Ga 2p of atom 32", "is": "a metal with a share of the trapped electrons", "neighbours": "O at 1.90, 1.91 and 1.97 Å; nearest metal In at 2.93 Å", "from_the_defect_Å": 3.04, "in_the_perfect_film": "O at 1.84, 1.87, 1.87 and 1.90 Å; nearest metal Ga at 2.86 Å", "moved_from_there_Å": 0.32, "s_electrons_gained_in_r²SCAN": 0.06, "initial-state_shift_in_r²SCAN_eV": 0.35, "of_which_the_change_from_the_perfect_film_eV": 0.44, "shift_with_the_hole_eV": {"r²SCAN": -0.3, "LAK": -0.33, "HSE06": -0.3}}], "other_atoms_within_4_Å": {"columns": "the atom (and its neighbours), its distance from the defect in Å, its initial-state shift in r²SCAN, and the change in that from the perfect film, in eV", "rows": ["O 173 (In3) 2.38 -0.32 0.46", "Ga 57 (4 O) 2.44 0.07 0.60", "O 117 (Ga3) 2.59 -0.23 0.12", "In 8 (6 O) 2.72 0.15 0.69", "O 145 (Ga3) 2.73 -0.14 0.17", "O 151 (InGa2Zn) 3.23 0.46 0.36", "Ga 54 (5 O) 3.30 0.29 0.24", "O 86 (Ga2Zn) 3.32 0.21 0.24", "O 169 (InGa2Zn) 3.37 0.05 0.09", "Ga 42 (4 O) 3.38 0.00 0.12", "In 2 (5 O) 3.41 -0.10 0.23", "O 112 (InGa2) 3.44 0.25 0.12", "Zn 71 (4 O) 3.48 0.33 0.84", "O 137 (InGa2) 3.48 -0.24 0.05", "O 115 (Ga2) 3.53 -0.18 -0.06", "O 136 (InGaZn) 3.57 0.04 0.58", "O 74 (Ga2Zn) 3.60 0.02 0.33", "Ga 21 (6 O) 3.67 -0.15 0.02", "O 89 (InGaZn2, was InGaZn) 3.82 0.51 1.03", "Ga 23 (4 O) 3.92 -0.24 0.07", "Ga 35 (4 O) 3.96 -0.23 0.00", "In 9 (6 O) 3.97 -0.13 0.21"]}, "initial-state_shifts_in_r²SCAN_of_the_cell's_101_O_other_than_a_hydroxyl's": {"mean_change_from_the_perfect_film_of_the_12_within_4_Å_eV": 0.29, "greatest_eV": {"here": 0.72, "at_the_same_sites_in_the_perfect_film": 0.88}, "number_over_+0.8_eV": {"here": 0, "at_the_same_sites_in_the_perfect_film": 1}}, "rough_addition_to_the_shifts_beside_the_defect_if_it_were_alone,_with_no_background_or_free_carriers,_as_a_point_charge_in_the_film's_calculated_static_permittivity_eV": -0.22, "mean_seconds_for_one_hole_on_16_vCPUs,_with_the_last_two_starting_from_r²SCAN's_orbitals": {"the start in PBEsol": 286, "r²SCAN": 429, "LAK": 508, "HSE06": 2666}, "run_times": ["r²SCAN ground state, with core levels and field gradients, in VASP, 2 runs (174 to 175 atoms): 579 to 616 s each on 16 vCPUs (Intel Xeon).", "single points with a core hole in r²SCAN, then LAK, then HSE06, in VASP, 3 runs (175 atoms): 3,543 to 4,208 s each on 16 vCPUs (AMD EPYC).", "LAK ground state, with core levels and field gradients, in VASP (175 atoms): 947 s on 16 vCPUs (Intel Xeon).", "HSE06 ground state, with core levels and field gradients, in VASP (175 atoms): 2,479 s on 16 vCPUs (Intel Xeon)."]}